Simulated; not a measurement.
{"formula": "SrLaAlO4", "space_group": "I4mm", "property": "relaxed structure and formation energy", "method": {"name": "r²SCAN", "program": "dft", "known_error": "On oxides and halides in our tests, it missed measured formation enthalpies by 0.07 eV per atom and volumes by 1% on average. Its competing phases and elements may have used one too. Put on one zero, their energies agreed within 0.13 meV per atom in nine of ten, but about one magnetic run in fifty ended in another state."}, "notes": ["A learned potential took the relaxation's first steps, and DFT finished it. No distortion of lower symmetry was looked for, except any that an order of spins or orbitals brings, so the crystal may be unstable against one.", "The hull is built from a list of measured and predicted phases of these elements, in the same method. Most of those were relaxed by a learned potential and then loosely by DFT, which in a few left the potential's cell as it was.", "A label such as O1 counts that element's sites, in the structure's order.", "The formation energy is relative to fcc Sr (ferromagnetic in r²SCAN, unlike the real metal; the moments lower that metal by about 8 meV per Sr atom), double hcp La, fcc Al and O₂ molecules.", "The relaxed crystal is itself among the listed phases, one from the Materials Project.", "The gap in r²SCAN is typically 20 to 30% too narrow, by our tests."], "values": {"formation_energy_eV_per_atom": -3.444, "energy_above_hull_meV_per_atom": 5, "cohesive_energy_eV_per_atom": 6.4, "band_gap_eV": 3.53, "gap_is_direct": false, "least_direct_gap_eV": 3.73, "density_g_per_cm3": 5.94, "volume_Å3_per_atom": 12.67, "magnetic_order": "none", "dimensions_of_bonding": 3, "is_polar": true, "nearest_neighbours_Å": {"Al–O": 1.89, "La–O": 2.45, "Sr–O": 2.47}, "neighbours": {"Sr": "9 O (1 at 2.47, 4 at 2.62 and 4 at 2.68 Å)", "La": "9 O (1 at 2.45, 4 at 2.55 and 4 at 2.67 Å)", "Al": "6 O (4 at 1.89, 1 at 1.96 and 1 at 2.08 Å) [AlO₆ octahedron, uneven bonds, angles 86 to 94°]", "O1": "1 Al at 1.96 Å, 1 La at 2.45 Å and 4 Sr at 2.68 Å", "O2": "1 Al at 2.08 Å, 1 Sr at 2.47 Å and 4 La at 2.67 Å", "O3": "2 Al at 1.89 Å (173° apart), 2 La at 2.55 Å and 2 Sr at 2.62 Å"}, "shortest_distances_of_other_pairs_Å": {"Sr–Al": 3.16, "La–Al": 3.24, "Sr–La": 3.55, "Sr–Sr": 3.77, "La–La": 3.77, "Al–Al": 3.77}, "lowest_mixture_of_other_formulas": [{"formula": "SrLa2Al2O7", "space_group": "I4/mmm", "share_of_atoms": 0.857, "formation_energy_eV_per_atom": -3.511, "structure_is_from": "the Materials Project"}, {"formula": "SrO", "space_group": "Fm-3m", "share_of_atoms": 0.143, "formation_energy_eV_per_atom": -2.976, "structure_is_from": "the Materials Project"}], "energy_above_that_mixture_meV_per_atom": -9}, "measured": ["Measured on SrLaAlO4 (tetragonal, I4/mmm): density 5.93 g/cm³."], "structure": {"cell": {"a": 3.766, "c": 12.512}, "sites": [["Sr", "2a", 0, 0, 0], ["La", "2a", 0, 0, 0.2838], ["Al", "2a", 0, 0, 0.6365], ["O", "2a", 0, 0, 0.4795], ["O", "2a", 0, 0, 0.8028], ["O", "4b", 0, 0.5, 0.1461]], "relaxed_in": "r²SCAN", "before_relaxation": {"source": "a calculated one from the Materials Project", "space_group": "I4mm", "cell": {"a": 3.802, "c": 12.573}, "sites": [["Sr", "2a", 0, 0, 0], ["La", "2a", 0, 0, 0.2841], ["Al", "2a", 0, 0, 0.6378], ["O", "2a", 0, 0, 0.4779], ["O", "2a", 0, 0, 0.8028], ["O", "4b", 0, 0.5, 0.1463]]}}, "notes_on_the_results": {"notes": ["Through its 9 O, Sr shares faces with 4 Sr, 1 La and 4 Al, edges with 4 La, and corners with 4 Sr, 4 La and 1 Al. Through its 9 O, La shares faces with 1 Sr, 4 La and 4 Al, edges with 4 Sr, and corners with 4 Sr, 4 La and 1 Al. Through its 6 O, Al shares faces with 4 Sr and 4 La, and corners with 1 Sr, 1 La and 4 Al (Al–O–Al 173°).", "The crystal lies 5 meV per atom above another structure of this formula, one from our own calculations in space group C2/m. That structure has a formation energy of −3.449 eV per atom and 12.7 Å³ per atom, and is listed with 14 atoms in its primitive cell. On its own mesh of k-points, that structure's gap is 3.8 eV in r²SCAN.", "No moments survive from a start with parallel spins.", "The band gap is indirect, from a point near k = (0.26, 0, 0) to the zone-boundary point k = (0, 0, 1). The least direct gap lies at the zone-boundary point k = (0, 0, 1). Here k is in the reciprocal axes of the conventional cell."]}, "run_times": {"relaxation_and_ground_state": ["The learned potential PET-MAD, first guess at the structure, which DFT may not use (7 atoms): 9 s on 4 vCPUs (AMD EPYC).", "r²SCAN single point, 2 runs (7 atoms): 7 s (400 k-points) and 8 s (100 k-points, spin-polarised) on 4 vCPUs (AMD EPYC).", "r²SCAN relaxation (7 atoms, 100 k-points, 6 steps): 9 s on 4 vCPUs (AMD EPYC).", "r²SCAN single point with band energies, 3 runs (7 atoms, 100 k-points): from 5 s (bands at 15 k-points) to 13 s (bands at 66 k-points) on 4 vCPUs (AMD EPYC), summing to 27 s.", "Together these used 4.0 vCPU-minutes."]}}